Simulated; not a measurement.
{"step": "HCHO* → HCO* + H*", "covered_by": "dmbd*, 2 in the cell, or 1.3 a nm²", "abbreviations": {"dmbd": "2,3-dimethylbutadiene, C6H10"}, "face": "Ru(0001)", "about": "Part of a network of reactions for the thermal atomic layer deposition of Ru on itself. The slab was cut from the crystal at rev-vdW-DF2's lattice (a = 2.711, c = 4.276 Å), and is 6.4 Å thick, with its lowest 50% of atoms held. In rev-vdW-DF2's tests of this slab with Cl, CO and an adatom, a finer k-mesh than the energies' moved an energy of adsorption by up to 0.01 eV (0.5%), a wider cell (where the site was the same) by 0.01 eV (0.6%), and more held layers by 0.07 eV (3.3%), where the percentages are of those energies' mean size.", "method": "Plane-wave PAW DFT in our DFT code. rev-vdW-DF2 made the structures and vibrations, from starts that learned potentials proposed, and r²SCAN+rVV10, optB88-vdW and RPBE are single points on those structures. optB88-vdW is close kin to rev-vdW-DF2, so their agreement shows little. RPBE has no dispersion, so it binds large fragments too weakly, to the slab and to each other. A star marks what is adsorbed. Energies are electronic, with no zero-point energy unless they say so. PET-MAD ran with D3 dispersion. The slab is Ru100, with its lowest 50 atoms held, in a cell of 1.59 nm² by 25 Å, with a dipole correction. Its k-mesh is 2×2 shifted for structures and 3×3 shifted for energies, which are extrapolated from a Gaussian smearing of 0.2 eV. Each energy had a search for lower electronic states. rev-vdW-DF2's also tested for a magnet, and the other methods have spin only where it found one. In a bond or a structure the slab's atoms are marked (s) and the layer's (l), and z is from the slab's highest atom under the layer alone. Atoms count as bonded within 1.22 times the sum of their covalent radii plus 0.1 Å, and hollows of different stacking aren't told apart. Wavenumbers are with the slab held still, so by the reduced mass the stretch of a bond to one of its atoms is too low, by up to about half where that atom is much the lighter. The layer is held still too, so the stretch of a heavy atom's bond to one of its light atoms can be several times too low. The layer's copies are spectators, and whatever the equation names is added to them. Every structure has that same count, which stay whole on the slab but are arranged anew, and its energy is taken against the layer alone, as its own search arranged it, which needn't be the lowest way. What is added can squeeze the spectators into the rest of a small cell, which can cost more than on a wide face at this coverage. Only a metal atom that is added, bare or in a complex, may bond to spectators, and not if one of its ligands is their like. Any other bond to one counts as another species, and so as another step. Whether such a layer would form, or last at a process's temperature, isn't tested here. Each reactant and product is at its lowest found, in a cell of its own with the whole layer.", "the_layer_alone_in_rev-vdW-DF2": {"copies_by_their_bonds": {"C to 1 Ru (×2); C to 2 Ru; C to 3 Ru; H to 1 Ru (×2)": 1, "C to 1 Ru (×3); C to 3 Ru": 1}}, "search": "The learned potential PET-MAD began 18 scans and 40 guesses with the bonds half made, tried tops in 64 further arrangements of the spectators, and refined the lowest. DFT tried 3 of its lowest paths, and a lower one may exist. Moves between sites, of the spectators too, are taken to be faster than the step.", "known_errors": ["Against 15 barriers of small molecules on Ru, Rh, Ir and NiAl, derived from measurements (three are those of functionals that match molecular beams, one of them RPBE), the mean absolute error was 0.41 eV (46% of the mean size) in rev-vdW-DF2, 0.50 (55%) in r²SCAN+rVV10, 0.35 (39%) in optB88-vdW and 0.16 (18%) in RPBE. On average rev-vdW-DF2 put the 7 from the gas 0.56 eV (77%) too low, the 5 splittings on the surface 0.29 eV (31%) too low and the 3 recombinations 0.28 eV (22%) too high. In rev-vdW-DF2, 29 differences between them of over 0.2 eV (0.87 on average) were 58% off, and 86% had the right sign. So rev-vdW-DF2 missed our pass mark (0.2 eV and 25%, with differences under 50% off and 85% right in sign). RPBE met it. Trends between faces are barely tested. No measured case had a halogen, a precursor or a large ligand, or was on Mo or a silicide.", "That check is of clean faces. Among spectators only two values were checked, water's binding among O on Ru and CO's barrier to burning among O on Rh (with 0.44 of a layer, against the measured 0.5), and the mean absolute error was 0.18 eV (20% of the mean size) in rev-vdW-DF2, 0.33 (37%) in r²SCAN+rVV10, 0.18 (21%) in optB88-vdW and 0.27 (30%) in RPBE. These are too few for a pass.", "A lower arrangement may exist. A fragment that is no step's reactant has seldom had such a start.", "Of 161 random states and tops on covered faces, a search twice as long from another seed found one lower by over 0.1 eV for 29 (18%), by 1.12 eV at most, and only a higher one for 25. It found one for 1 of the 2 that had none.", "In 14 random cases with no spin in the narrower cells, VASP's r²SCAN+rVV10 gave the saddles' heights over their two ends within 0.008 eV of this program's on average (1.0% of their mean size), and 0.04 eV at worst."], "outcome": "The top is a saddle that was converged on DFT's forces, with a negative curvature along its mode. DFT relaxations from its two sides gave the structures before and after it. Those could stop at 0.05 eV/Å, so either may be a shelf and no true minimum.", "top_above_the_reactants_eV": {"covered": {"rev-vdW-DF2": 0.16, "r²SCAN+rVV10": 0.14, "optB88-vdW": 0.24, "RPBE": 0.18, "range": "0.10 eV, 56% of their mean size (0.10 eV without RPBE)"}, "clean": {"rev-vdW-DF2": 0.13, "r²SCAN+rVV10": 0.1, "optB88-vdW": 0.21, "RPBE": 0.14}}, "top_above_the_free_molecule_eV": {"covered": {"rev-vdW-DF2": -1.31, "r²SCAN+rVV10": -1.55, "optB88-vdW": -1.22, "RPBE": -0.38, "range": "1.17 eV, 105% of their mean size (0.33 eV without RPBE)", "signs": "agree"}, "clean": {"rev-vdW-DF2": -1.27, "r²SCAN+rVV10": -1.51, "optB88-vdW": -1.15, "RPBE": -0.45}}, "top_above_the_products_eV": {"covered": {"rev-vdW-DF2": 0.46, "r²SCAN+rVV10": 0.44, "optB88-vdW": 0.38, "RPBE": 0.55, "range": "0.17 eV, 37% of their mean size (0.08 eV without RPBE)"}, "clean": {"rev-vdW-DF2": 0.55, "r²SCAN+rVV10": 0.6, "optB88-vdW": 0.54, "RPBE": 0.51}}, "reaction_energy_eV": {"covered": {"rev-vdW-DF2": -0.3, "r²SCAN+rVV10": -0.29, "optB88-vdW": -0.14, "RPBE": -0.37, "range": "0.23 eV, 84% of their mean size (0.16 eV without RPBE)", "signs": "agree"}, "clean": {"rev-vdW-DF2": -0.42, "r²SCAN+rVV10": -0.5, "optB88-vdW": -0.33, "RPBE": -0.37}}, "rise_of_the_top_from_the_clean_face_eV": {"rev-vdW-DF2": -0.05, "r²SCAN+rVV10": -0.04, "optB88-vdW": -0.07, "RPBE": 0.07, "range": "0.14 eV, of values near zero (0.03 eV without RPBE)", "signs": "differ, but only by RPBE's"}, "rates": {"about": "By transition-state theory, at kT/h over the highest in free energy of the top and the two sides, with no tunnelling, diffusion or count of equivalent paths. Where two fragments meet, a constant is per site, and is to be multiplied by both coverages. The adsorbate's atoms vibrate harmonically on a rigid slab, with imaginary modes and those under 50 cm⁻¹ raised to that, which understates the entropy of what is loosely bound. They leave out the layer's own vibrations and the entropy of its arrangements.", "°C": [200, 300, 400], "forward": {"rev-vdW-DF2_zero_point_change_to_the_top_eV": -0.15, "rev-vdW-DF2_prefactor_over_the_top_at_300_°C_per_s": "1.4e+13", "log10_rate_constant_per_s": {"rev-vdW-DF2": [12.9, 13.0, 13.1], "r²SCAN+rVV10": [13.0, 13.1, 13.1], "optB88-vdW": [12.0, 12.3, 12.5], "RPBE": [12.8, 12.9, 13.0], "range": [1.0, 0.8, 0.6], "range_without_RPBE": [1.0, 0.8, 0.6]}}, "backward": {"rev-vdW-DF2_zero_point_change_to_the_top_eV": 0.01, "rev-vdW-DF2_prefactor_over_the_top_at_300_°C_per_s": "9.1e+12", "log10_rate_constant_per_s": {"rev-vdW-DF2": [7.8, 8.8, 9.4], "r²SCAN+rVV10": [8.0, 8.9, 9.5], "optB88-vdW": [8.7, 9.5, 10.0], "RPBE": [6.9, 8.0, 8.8], "range": [1.8, 1.5, 1.2], "range_without_RPBE": [0.9, 0.7, 0.6]}}, "from_the_gas": {"about": "Of an ideal gas that is trapped at every collision, and then either leaves or takes this step, on 15 sites a nm². It assumes a free way to where the path begins, which may be a ready hole in the layer, so the real chance may be orders of magnitude lower.", "collisions_per_site_and_s_at_10_Pa": [15000.0, 13000.0, 12000.0], "log10_chance_per_collision_if_the_way_in_is_free": {"rev-vdW-DF2": [0.0, 0.0, 0.0], "r²SCAN+rVV10": [0.0, 0.0, 0.0], "optB88-vdW": [0.0, 0.0, 0.0], "RPBE": [-0.1, -0.3, -0.6], "range": [0.1, 0.3, 0.6], "range_without_RPBE": [0.0, 0.0, 0.0]}}}, "in_rev-vdW-DF2": {"apart": {"HCHO*": "C to 1 Ru; O to 2 Ru", "HCO*": "C to 2 Ru; O to 1 Ru", "H*": "H to 3 Ru"}, "along_the_path": {"before": {"eV_against_the_top_on_the_structures_mesh": -0.08, "parting_C1–H2_Å": 1.21, "bonded": "C to 2 Ru; H to 1 Ru; O to 1 Ru"}, "top": {"eV_against_the_top_on_the_structures_mesh": 0.0, "parting_C1–H2_Å": 1.51, "bonded": "C to 2 Ru; H to 1 Ru; O to 1 Ru"}, "after": {"eV_against_the_top_on_the_structures_mesh": -0.56, "parting_C1–H2_Å": 2.76, "bonded": "C to 2 Ru; H to 3 Ru; O to 1 Ru"}}, "at_the_top": {"bonds_to_the_slab_Å": {"C1–Ru(s)": [2.12, 2.2], "H2–Ru(s)": [1.68], "O4–Ru(s)": [2.09]}, "own_bonds_Å": {"C1–H3": 1.11, "C1–O4": 1.33}, "bader_charge_e": -0.65, "bader_charges_e": {"C1": 0.39, "H2": -0.06, "H3": 0.05, "O4": -1.02}, "work_function_eV": {"the_layer_alone": 4.05, "with_it": 4.04}, "wavenumbers_cm-1": "682i 116 201 263 365 527 601 899 1130 1224 1799 2902", "to_the_nearest_spectators_Å": ["O4–H(l) 2.41", "O4–H(l) 2.55"], "structure_Å": "C1 0.00 0.00 1.60; H2 0.91 -1.21 1.62; H3 0.50 0.49 2.46; O4 -1.26 -0.34 1.83; Ru(s) 0.91 -0.97 -0.05; Ru(s) -0.41 1.38 -0.07; Ru(s) -1.83 -0.97 -0.08; H(l) -3.11 1.15 2.21; H(l) -3.04 -1.68 3.07"}}, "notes": ["Some of the clean face's values are from a cell of another width."], "doubts": ["The barrier to getting through the layer from the gas has no estimate here, and may be what limits this step.", "Some of these results are doubtful; see the notes after them."], "notes_on_the_results": {"doubts": ["In rev-vdW-DF2 3 of 4 starts of HCO* didn't stay as they were. The lowest of those became CO* + H*, 1.16 eV below the given state, which may be short-lived.", "In rev-vdW-DF2 2 of 5 starts of HCO* on the clean face didn't stay as they were. The lowest of those became CO* + H*, 1.00 eV below the given state, which may be short-lived."]}, "run_times": ["a search for a fragment's layers with the learned potential PET-MAD (212 atoms): 4,407 s on 16 vCPUs (AMD EPYC).", "anneals by molecular dynamics, and relaxations with a learned potential, and not DFT (132 atoms): 113 s on one shared H100.", "relaxations with a learned potential, and not DFT (132 atoms): 1 s on one shared H100.", "rev-vdW-DF2 relaxation of a slab in our DFT code, 4 runs (132 atoms): 158 to 423 s each on 16 vCPUs (AMD EPYC).", "a run of our DFT code that needed more memory (132 atoms): 815 s on 16 vCPUs (AMD EPYC).", "rev-vdW-DF2 single point on a slab in our DFT code, with a search for lower electronic states (132 atoms): 463 s on 32 vCPUs (AMD EPYC).", "a search for a fragment's poses with the learned potential PET-MAD (104 atoms): 192 s on 16 vCPUs (AMD EPYC).", "a search for a step's saddles with the learned potential PET-MAD, 2 runs (104 to 136 atoms): 1,720 to 1,962 s each on 16 vCPUs (Intel Xeon).", "a search for a fragment's poses among spectators with the learned potential PET-MAD (136 atoms): 585 s on 16 vCPUs (Intel Xeon).", "rev-vdW-DF2 search for a saddle and its ends in our DFT code, with the learned potential PET-MAD choosing the steps (136 atoms): 1,577 s on 16 vCPUs (AMD EPYC).", "r²SCAN+rVV10 single point on a slab in our DFT code, with a search for lower electronic states, 2 runs (132 to 136 atoms): 349 to 1,429 s each on 16 vCPUs (AMD EPYC, Intel Xeon).", "optB88-vdW single point on a slab in our DFT code, with a search for lower electronic states, 2 runs (132 to 136 atoms): 102 to 174 s each on 16 vCPUs (AMD EPYC, Intel Xeon).", "RPBE single point on a slab in our DFT code, with a search for lower electronic states, 2 runs (132 to 136 atoms): 97 to 103 s each on 16 vCPUs (AMD EPYC).", "rev-vdW-DF2 single point on a slab in our DFT code, with a search for lower electronic states, 2 runs (132 to 136 atoms): 83 to 1,394 s each on 16 vCPUs (AMD EPYC, Intel Xeon).", "rev-vdW-DF2 force constants of an adsorbate by finite differences in our DFT code (136 atoms): 731 s on 16 vCPUs (AMD EPYC)."]}